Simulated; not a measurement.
{"formula": "SrNbO3", "space_group": "Pm-3m", "property": "surface energy and work function", "of": {"face": "(2 1 0)", "termination": "half a plane of SrO, with NbO2 at 0.90 Å beneath it as cut"}, "method": {"name": "r²SCAN on a slab", "program": "dft", "known_error": "In our r²SCAN tests, work functions were 0.2 eV too low on average and up to 0.7 (37 faces of 16 crystals), and five elements' mean surface energies within 21% of measurement; compounds' are untested."}, "notes": ["The surface stress is rough: in our test on one face of a metal, it went from 0.8 to 1.9 N/m with the mesh and the thickness.", "The cut leaves half of one plane on each side, and a face that ends in a whole plane can have very different values.", "The cut breaks 27.4 Sr–O (2.86 Å) and 8.2 Nb–O (2.02 Å) bonds per nm², for the two new faces together.", "The slab is bare and stoichiometric. A learned potential (PET-OMat) chose its cut and starting positions, from which r²SCAN relaxed it, with its middle held. A reconstruction may have been missed, and no other thickness was tried.", "The remaining notes are on the crystal's structure and ground state.", "A measured crystal that otherwise matches it is reported with a distortion to a lower symmetry, which the calculated one lacks."], "caution": "Some of these results are doubtful; see the notes after them.", "values": {"surface_energy_J_per_m2": 1.48, "work_function_eV": 2.36, "tensile_surface_stress_averaged_over_directions_N_per_m": 1.9, "outer_atoms_move_out_from_slab_middle_A": {"Sr": -0.18, "O": -0.2}}, "structure": {"cell": {"a": 4.038}, "sites": [["Sr", "1a", 0, 0, 0], ["Nb", "1b", 0.5, 0.5, 0.5], ["O", "3c", 0, 0.5, 0.5]], "relaxed_in": "r²SCAN", "starting_structure": "a calculated one from the Materials Project", "slab": {"atoms": 60, "thickness_A": 10.8, "surface_cell": {"a": 8.08, "b": 9.03, "gamma": 90.0}}}, "ground_state": {"method": "r²SCAN", "program": "dft", "energy_above_hull_meV_per_atom": 4, "magnetic_order": "none"}, "notes_on_the_results": {"notes": ["Relaxing moves O atoms by up to 1.1 Å, so the values are of a face that has rearranged, and may no longer end as it was cut.", "Another cut of this face gives 1.41 J/m², as the mean of its two sides.", "Another cut of this face gives 1.49 J/m², as the mean of its two sides."]}, "run_times": {"this_property": ["The learned potential PET-OMat, screening and relaxations of candidate slabs, 3 runs (at most 112 atoms): from 79 s (1 face) to 3.0 min (7 faces) on 16 vCPUs (Intel Xeon), summing to 5.6 min.", "r²SCAN relaxation in a fixed cell, 7 runs (cell with vacuum): from 53 s (20 atoms, 81 k-points, 5 steps) to 19 min (60 atoms, 18 k-points, 20 steps) on 16 vCPUs, summing to 62 min.", "r²SCAN single point, 8 runs: from 16 s (10 atoms, 1,666 k-points) to 4.2 min (60 atoms, 42 k-points, cell with vacuum) on 16 vCPUs (AMD EPYC), summing to 11 min.", "r²SCAN single point, 5 runs: from 19 s (5 atoms, 3,332 k-points) to 58 s (5 atoms, 3,024 k-points) on 4 vCPUs (AMD EPYC), summing to 3.8 min.", "Together these used 21 vCPU-hours.", "These runs were for 7 cuts of its faces together."]}}